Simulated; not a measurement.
{"formula": "Na3Er2SbTe6", "space_group": "C2/m", "property": "band gap", "method": {"name": "HSE06, without phonons or spin–orbit coupling, but for the values that name the coupling", "program": "our DFT code", "known_error": "In our tests on six semiconductors with 4f electrons in the core, HSE06's gap was narrower than the measured one, mostly an edge of absorption, by 0.35 eV on average and by up to 0.6."}, "notes": ["HSE06's band edges were sought on its k-mesh, at points where the ground state's bands lie at or near their edges, and where its own levels pointed to a narrower gap. So a place that symmetry doesn't fix is usually taken from those bands, and is only rough.", "Real 4f levels can lie within the gap, and absorb light below it.", "Coordinates of k are in the reciprocal axes of the conventional cell.", "The remaining notes are on the crystal's structure and ground state.", "Er is calculated as trivalent, with its 4f electrons held in the core, so their moment and levels are left out. Its PAW file is pslibrary's, regenerated with an added f projector that was set by agreement with VASP.", "The ground state's values with spin–orbit coupling are our DFT code's without it, plus the changes that VASP finds in r²SCAN, since our DFT code can't add it with our PAW files that hold 4f electrons in the core."], "caution": "The crystal's structure or ground state is in some doubt; see the notes after the results.", "values": {"band_gap_eV": 2.32, "gap_type": "indirect", "valence_top_at": "near k = (0.19, 0.24, 0.15)", "conduction_bottom_at": "near k = (0.45, 0.63, −0.48)", "least_direct_gap_eV": 2.42, "least_direct_gap_at": "near k = (0.23, 0, 0.33)", "band_gap_with_spin_orbit_eV": 2.19, "least_direct_gap_with_spin_orbit_eV": 2.25}, "structure": {"cell": {"a": 7.586, "b": 13.136, "c": 7.827, "beta": 108.83}, "sites": [["Na", "2a", 0, 0, 0], ["Na", "4g", 0, 0.3371, 0], ["Er", "4h", 0, 0.1671, 0.5], ["Sb", "2d", 0, 0.5, 0.5], ["Te", "4i", 0.2429, 0, 0.7312], ["Te", "8j", 0.2446, 0.3332, 0.7329]], "relaxed_in": "r²SCAN+rVV10", "starting_structure": "a calculated one from the Alexandria database"}, "ground_state": {"method": "r²SCAN+rVV10", "program": "our DFT code", "energy_above_hull_meV_per_atom": 4, "band_gap_eV": 2.03, "band_gap_with_spin_orbit_eV": 1.9, "magnetic_order_without_4f_moments": "none"}, "notes_on_the_results": {"notes": ["The gap with spin–orbit coupling is HSE06's, less the 0.13 eV that the coupling takes from the gap in VASP's r²SCAN on this structure. That is only an estimate, and may be too wide, since VASP's band edges weren't searched for. The least direct gap with it is estimated in the same way. The coupling can't be added in our DFT code, since our PAW files with 4f electrons in the core are only scalar-relativistic.", "The remaining notes are on the crystal's structure and ground state.", "The ground state's band edges weren't searched for again with spin–orbit coupling, so its gap with that may be too wide."]}, "run_times": {"this_property": ["Our DFT code, HSE06 single point with band energies (12 atoms, 3×3×3 k-mesh, bands at 10 k-points): 3.4 min on 16 vCPUs (Intel Xeon)."]}}